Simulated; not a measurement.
{"material": "amorphous SiO₂/largely crystalline HfO₂ with an oxide layer of 50% Li and 50% Lu", "family": "dipole layers between amorphous silica and largely crystalline hafnia", "design": {"dopant": "Li", "codopant": "Lu", "share": 50}, "added_cations_1e14_per_cm2": {"Li": 3.63, "Lu": 3.63}, "method": "Learned potentials made this structure. NEP89 quenched the two films, and PET-MAD relaxed them, and then, with every mass set to 25 u, melted the middle of the stack at 5000 K, held it at 3200 K for 4.5 ps, cooled it to 1400 K in 9 ps and then to 100 K, and relaxed it. r²SCAN at 500 eV (PAW, Γ point, dipole correction) then relaxed it for up to 12 steps, towards 0.12 eV/Å. Atoms tagged 0 stayed where the potentials put them, and those tagged 2 moved as one body. The undoped stacks' and crystalline oxides' values were calculated beforehand in the DFT code, with the same PAW files. A threshold shift is the vacuum step of a blank, which is the same stack with a layer of HfO₂, less this stack's.", "check_against_measurements": "This method missed its check: for six elements, differences between mean shifts were 0.32 V off, where 0.25 was allowed and predicting no change gives 0.44. That supports a large change's direction, and not its size. The other quantities are unchecked. No measured shift was compared for Li. No measured shift was compared for Lu.", "limits": "There is no silicon channel, gate metal or fixed charge, and the layer was put at the interface by hand. The potentials have no explicit long-range electrostatics. PET-MAD's energies favour large dipoles more than r²SCAN's do, so it probably exaggerates differences between layers. The slab's free faces can set its gap. The melt's height is fixed by an assumed volume for each oxide, which the added thickness mostly repeats.", "note": "This is one small glass. Its step scatters from glass to glass by 0.6 to 1.2 V, depending on the layer, so only the mean of many is a prediction. A state's shares are as the DFT code divides it among the atoms, and another division would give other shares.", "zero_of_the_shifts": "The blank only adds HfO₂ to HfO₂, which should shift nothing, yet its vacuum step lies 0.26 ± 0.05 V from that of the stack with no layer, for an unknown cause. So the zero of these shifts is unsure by about that much, and those from the blank were mostly more negative than the measured ones.", "threshold_shift_of_all_cells_V": {"mean": -0.632, "standard_error": 0.084, "cells": 128, "mean_from_the_stack_with_no_layer": -0.367}, "r2SCAN": {"vacuum_step_hafnia_less_silica_eV": -1.173, "slab_gap_eV": 4.039, "highest_filled_state_shares": {"O": 0.95, "Si": 0.0, "Hf": 0.05, "Lu": 0.0, "Li": 0.0}, "lowest_empty_state_shares": {"O": 0.41, "Si": 0.01, "Hf": 0.54, "Lu": 0.02, "Li": 0.02}, "threshold_shift_V": -0.255, "largest_force_left_eV_per_angstrom": 0.56, "dopants": {"Li": {"effective_coordination_number": 3.1, "oxygen_bond_angstrom": 1.982, "share_of_its_oxygens_on_Si": 0.67, "share_of_its_oxygens_on_Hf": 0.58}, "Lu": {"effective_coordination_number": 4.65, "oxygen_bond_angstrom": 2.176, "share_of_its_oxygens_on_Si": 0.76, "share_of_its_oxygens_on_Hf": 0.35}}, "Si_O_Si_bridges": 39, "oxygens_on_one_Si": 18, "O_O_bonds": 0}, "structure_from_the_learned_potentials": {"cell_angstrom": [10.5, 10.5, 28.0], "elements": "O Si Si Si O O O Si O O O Si Si O Si O Si Si Si O Si O O Si O O O Si Si O O O O O Si O O Si O O Si O O O O Si O O Si O O O O Si O Si O O O Si Si O O Si O O O O O O O O O O O O O O O Hf O O O Hf O O O Hf O O Hf O Hf O O O O Hf O O O Hf O O Hf O O Hf Hf Hf O O O Hf O Hf O O O O O Hf Hf Hf Hf O O O Hf Hf O O Hf O O O Hf Hf Hf O Hf O O O Lu O Li Li Li O O O Lu O Lu O O O Lu Li", "tags": "0011110000011011100100011010011000111010011111001101010011111000110111101221211111121212122121112112222112212112212122121212211112221222112122211111111111111111", "positions_angstrom": [[3.377, 3.662, 5.781], [4.443, 4.417, 6.764], [6.934, 6.297, 8.96], [2.469, 3.963, 14.902], [8.42, 6.484, 15.284], [5.994, 5.557, 14.622], [4.053, 10.207, 8.229], [3.452, 9.07, 7.226], [10.32, 10.194, 5.594], [0.429, 7.787, 6.877], [9.6, 4.135, 7.092], [0.645, 9.555, 13.288], [4.927, 9.883, 9.629], [0.727, 4.237, 5.137], [6.062, 1.742, 11.329], [1.501, 3.707, 10.974], [0.901, 7.596, 11.194], [1.226, 7.245, 8.226], [0.24, 4.218, 8.211], [6.34, 9.003, 14.591], [5.361, 7.169, 6.709], [0.87, 9.965, 8.049], [9.397, 2.346, 5.103], [7.543, 5.694, 14.122], [0.657, 1.374, 9.923], [4.699, 8.564, 6.322], [4.925, 0.645, 10.72], [9.644, 3.925, 5.505], [10.428, 0.563, 8.724], [2.147, 6.768, 11.659], [9.114, 10.308, 9.322], [4.219, 6.012, 6.642], [7.773, 5.666, 7.736], [6.551, 6.678, 5.717], [2.845, 3.581, 11.845], [3.226, 2.063, 12.035], [10.001, 3.678, 9.537], [0.819, 9.331, 6.549], [1.714, 5.304, 15.395], [2.749, 7.837, 8.064], [1.814, 3.294, 5.983], [7.96, 6.79, 10.084], [1.544, 2.594, 15.197], [1.433, 0.475, 13.312], [5.843, 2.874, 10.174], [4.744, 9.086, 14.615], [6.019, 4.172, 6.372], [0.948, 5.666, 8.322], [7.818, 10.118, 10.258], [6.523, 9.684, 9.354], [9.992, 1.498, 7.471], [7.651, 6.815, 12.859], [1.41, 1.772, 5.573], [4.901, 4.095, 9.743], [2.364, 9.515, 6.098], [7.235, 5.285, 6.227], [4.107, 10.192, 13.621], [3.902, 4.467, 10.958], [0.648, 7.8, 9.615], [0.216, 2.783, 10.704], [8.399, 7.385, 11.512], [4.112, 3.984, 8.289], [5.928, 7.349, 8.237], [10.37, 1.303, 5.889], [5.895, 5.357, 9.723], [9.934, 2.473, 12.045], [1.483, 3.366, 7.581], [8.072, 8.972, 11.404], [4.074, 8.862, 10.524], [7.48, 0.998, 11.007], [4.263, 9.587, 16.152], [8.346, 4.826, 5.11], [1.683, 6.556, 19.216], [3.324, 5.503, 21.079], [10.323, 0.252, 21.076], [10.048, 4.928, 17.536], [6.823, 8.03, 20.889], [5.069, 6.803, 19.34], [10.296, 0.346, 17.905], [3.316, 7.806, 18.851], [3.969, 3.943, 15.549], [1.662, 10.427, 15.879], [4.869, 4.195, 18.224], [10.324, 4.029, 22.465], [9.626, 9.991, 13.622], [8.572, 2.735, 22.836], [1.922, 3.663, 17.77], [1.574, 1.366, 21.359], [3.482, 1.537, 17.226], [5.073, 7.988, 22.844], [3.324, 4.028, 22.462], [6.44, 1.714, 16.838], [5.075, 1.365, 21.359], [1.134, 8.333, 14.216], [1.95, 9.081, 18.068], [7.941, 4.656, 18.999], [3.322, 2.777, 20.875], [8.377, 0.686, 17.158], [5.15, 1.668, 19.221], [1.578, 5.176, 22.896], [3.324, 0.25, 21.073], [8.574, 6.621, 21.376], [1.573, 2.735, 22.83], [6.933, 4.269, 16.681], [2.265, 8.51, 15.906], [8.574, 10.432, 22.893], [10.324, 5.505, 21.083], [6.554, 8.115, 18.768], [10.323, 9.285, 22.471], [1.451, 1.388, 17.219], [6.44, 6.883, 17.184], [5.074, 2.734, 22.831], [10.316, 2.78, 20.878], [8.276, 5.764, 17.348], [5.074, 5.174, 22.894], [10.324, 8.734, 18.045], [10.315, 8.032, 20.89], [8.571, 7.989, 22.851], [3.375, 6.718, 17.084], [6.822, 2.778, 20.876], [8.644, 7.479, 18.669], [8.573, 1.368, 21.361], [6.733, 3.144, 18.572], [5.076, 6.617, 21.372], [6.825, 4.027, 22.464], [9.056, 9.248, 16.53], [6.966, 9.887, 17.854], [8.661, 1.654, 15.384], [5.091, 0.314, 17.573], [3.324, 9.284, 22.468], [6.826, 5.504, 21.081], [1.575, 10.43, 22.89], [1.373, 5.57, 17.37], [5.073, 10.43, 22.891], [1.571, 7.989, 22.843], [8.576, 5.176, 22.897], [5.09, 5.413, 16.461], [3.429, 2.88, 18.826], [6.824, 9.283, 22.47], [1.835, 1.525, 19.219], [1.574, 6.618, 21.373], [6.825, 0.25, 21.076], [3.322, 8.028, 20.888], [0.59, 7.461, 16.736], [3.096, 0.001, 11.847], [2.63, 4.281, 13.3], [2.789, 0.916, 14.579], [9.712, 3.836, 19.278], [2.419, 6.541, 13.519], [9.96, 7.119, 11.823], [1.064, 9.167, 11.734], [8.116, 4.227, 13.879], [10.26, 1.741, 13.915], [8.287, 1.832, 18.844], [8.336, 8.579, 14.672], [6.063, 2.158, 12.869], [3.759, 7.775, 14.58], [4.78, 9.277, 18.85], [6.83, 2.828, 14.755], [3.731, 7.03, 10.771]]}, "structure_after_r2SCAN": {"cell_angstrom": [10.5, 10.5, 28.0], "elements": "O Si Si Si O O O Si O O O Si Si O Si O Si Si Si O Si O O Si O O O Si Si O O O O O Si O O Si O O Si O O O O Si O O Si O O O O Si O Si O O O Si Si O O Si O O O O O O O O O O O O O O O Hf O O O Hf O O O Hf O O Hf O Hf O O O O Hf O O O Hf O O Hf O O Hf Hf Hf O O O Hf O Hf O O O O O Hf Hf Hf Hf O O O Hf Hf O O Hf O O O Hf Hf Hf O Hf O O O Lu O Li Li Li O O O Lu O Lu O O O Lu Li", "tags": "0011110000011011100100011010011000111010011111001101010011111000110111101221211111121212122121112112222112212112212122121212211112221222112122211111111111111111", "positions_angstrom": [[3.377, 3.662, 5.781], [4.443, 4.417, 6.764], [6.934, 6.308, 8.954], [2.009, 4.368, 14.807], [8.058, 6.844, 15.228], [5.716, 5.833, 14.384], [4.053, 10.207, 8.229], [3.452, 9.07, 7.226], [10.32, 10.194, 5.594], [0.429, 7.787, 6.877], [9.6, 4.135, 7.092], [0.482, 9.791, 13.07], [4.904, 9.927, 9.632], [0.727, 4.237, 5.137], [6.026, 1.81, 11.294], [1.548, 3.609, 10.867], [0.789, 7.692, 11.143], [1.226, 7.245, 8.226], [0.24, 4.218, 8.211], [6.129, 9.455, 14.508], [5.361, 7.169, 6.709], [0.87, 9.965, 8.049], [9.397, 2.346, 5.103], [7.306, 5.98, 14.038], [0.63, 1.363, 9.947], [4.699, 8.564, 6.322], [4.869, 0.736, 10.675], [9.644, 3.925, 5.505], [10.428, 0.563, 8.724], [2.062, 6.933, 11.645], [9.077, 10.349, 9.27], [4.219, 6.012, 6.642], [7.773, 5.666, 7.736], [6.551, 6.678, 5.717], [2.793, 3.668, 11.872], [3.285, 2.208, 12.252], [9.976, 3.684, 9.52], [0.819, 9.331, 6.549], [1.207, 5.754, 15.124], [2.749, 7.837, 8.064], [1.814, 3.294, 5.983], [7.958, 6.856, 10.047], [1.103, 3.031, 15.187], [1.229, 0.728, 12.994], [5.817, 2.944, 10.156], [4.541, 9.341, 14.538], [6.019, 4.172, 6.372], [0.948, 5.666, 8.322], [7.789, 10.195, 10.209], [6.486, 9.726, 9.342], [9.992, 1.498, 7.471], [7.476, 7.023, 12.759], [1.41, 1.772, 5.573], [4.868, 4.162, 9.752], [2.364, 9.515, 6.098], [7.235, 5.285, 6.227], [3.745, 10.11, 13.371], [3.867, 4.534, 10.976], [0.548, 7.8, 9.56], [0.18, 2.801, 10.688], [8.342, 7.49, 11.47], [4.112, 3.984, 8.289], [5.928, 7.349, 8.237], [10.37, 1.303, 5.889], [5.88, 5.406, 9.744], [9.857, 2.614, 12.02], [1.483, 3.366, 7.581], [8.067, 9.076, 11.352], [4.008, 8.944, 10.514], [7.436, 1.07, 10.956], [3.908, 10.162, 15.88], [8.346, 4.826, 5.11], [0.928, 7.536, 18.96], [2.762, 6.226, 20.879], [9.761, 0.975, 20.876], [9.605, 5.638, 17.442], [6.261, 8.753, 20.689], [4.513, 7.447, 19.147], [9.858, 0.684, 17.894], [2.818, 8.471, 18.689], [3.469, 4.513, 15.5], [1.164, 10.877, 15.514], [4.461, 4.779, 18.053], [9.762, 4.752, 22.264], [9.493, 10.162, 13.563], [8.01, 3.458, 22.636], [1.567, 4.523, 17.716], [1.012, 2.088, 21.158], [2.999, 2.072, 17.056], [4.511, 8.71, 22.644], [2.762, 4.75, 22.261], [6.061, 2.209, 16.665], [4.513, 2.087, 21.158], [1.146, 8.615, 13.962], [1.59, 9.866, 17.805], [7.512, 5.123, 18.897], [2.76, 3.499, 20.675], [7.982, 1.087, 17.137], [4.665, 2.259, 19.024], [1.016, 5.898, 22.695], [2.762, 0.972, 20.873], [8.012, 7.344, 21.176], [1.011, 3.458, 22.629], [6.526, 4.776, 16.542], [1.959, 9.035, 15.721], [8.012, 11.155, 22.692], [9.762, 6.228, 20.883], [6.066, 8.673, 18.59], [9.761, 10.007, 22.271], [1.053, 1.595, 17.116], [5.973, 7.417, 17.018], [4.512, 3.457, 22.63], [9.754, 3.503, 20.677], [7.767, 6.276, 17.307], [4.512, 5.897, 22.694], [9.974, 9.117, 18.07], [9.753, 8.754, 20.69], [8.009, 8.712, 22.651], [2.799, 7.318, 16.997], [6.26, 3.501, 20.676], [8.062, 7.914, 18.742], [8.011, 2.091, 21.161], [6.259, 3.683, 18.398], [4.514, 7.339, 21.172], [6.263, 4.75, 22.264], [8.542, 9.57, 16.618], [6.457, 10.434, 17.748], [8.396, 1.913, 15.335], [4.642, 0.906, 17.386], [2.762, 10.006, 22.268], [6.264, 6.226, 20.881], [1.013, 11.153, 22.689], [0.91, 6.223, 17.065], [4.511, 11.153, 22.69], [1.009, 8.711, 22.643], [8.014, 5.899, 22.696], [4.691, 5.981, 16.147], [2.956, 3.51, 18.6], [6.262, 10.005, 22.27], [1.297, 2.2, 19.02], [1.012, 7.34, 21.172], [6.263, 0.973, 20.876], [2.76, 8.751, 20.687], [0.208, 8.153, 16.464], [2.892, 0.19, 11.596], [2.322, 4.451, 13.208], [2.658, 1.203, 14.215], [9.34, 4.528, 19.102], [2.12, 6.868, 13.512], [9.885, 7.187, 11.822], [0.852, 9.312, 11.538], [7.952, 4.537, 13.858], [10.096, 1.908, 13.935], [7.795, 2.3, 18.766], [8.102, 8.929, 14.682], [6.035, 2.248, 12.825], [3.785, 7.898, 14.79], [4.261, 9.892, 18.642], [6.65, 3.132, 14.659], [3.697, 7.138, 10.86]]}, "run_times": ["melt and quench of 2 cells with the learned potential PET-MAD, 64 runs (160 atoms): 1,886 to 5,383 s each on 4 vCPUs (AMD EPYC, Intel Xeon).", "r²SCAN relaxation, 128 runs (160 atoms): 102 to 1,441 s each on 16 vCPUs (AMD EPYC, Intel Xeon).", "HSE06 single point, 4 runs (160 atoms): 375 to 519 s each on 16 vCPUs (AMD EPYC)."]}